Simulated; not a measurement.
{"formula": "Hf3Zn2Al4", "space_group": "C2/m", "property": "electric field gradients and quadrupole couplings", "method": {"name": "r²SCAN", "program": "dft", "known_error": "In our tests on 74 crystals, 83 quadrupole couplings of various elements lay typically 10% from the measured ones, and within 25% four times in five, though small ones can be far off."}, "notes": ["The gradients are for atoms at rest. Vzz is the tensor's principal value of largest size. A coupling is the size of eQVzz/h, for the isotope's tabulated quadrupole moment Q (Stone, IAEA, INDC(NDS)-0833, 2021). A site's number counts its element's sites in the structure's order.", "Spin–orbit coupling is left out, which can move the gradients at and beside Hf. In our tests it moved some heavy elements' by next to nothing, and Bi's in Bi₂Se₃ by over half."], "caution": "Some of these results are doubtful; see the notes after them.", "values": {"sites": {"Hf1": {"Vzz_1e21_V_per_m2": -29.1, "asymmetry": 0.03, "isotope": "177Hf", "quadrupole_coupling_size_MHz": 2370, "highest_NQR_line_MHz": 508}, "Hf2": {"Vzz_1e21_V_per_m2": -28.9, "asymmetry": 0.02, "isotope": "177Hf", "quadrupole_coupling_size_MHz": 2356, "highest_NQR_line_MHz": 505}, "Zn": {"Vzz_1e21_V_per_m2": 2.37, "asymmetry": 0.02, "isotope": "67Zn", "quadrupole_coupling_size_MHz": 7.0, "highest_NQR_line_MHz": 2.1}, "Al1": {"Vzz_1e21_V_per_m2": 1.82, "asymmetry": 0.09, "Vzz_axis": "at 90° to its shortest bond (to Zn)", "isotope": "27Al", "quadrupole_coupling_size_MHz": 6.44, "highest_NQR_line_MHz": 1.93}, "Al2": {"Vzz_1e21_V_per_m2": 1.62, "asymmetry": 0.01, "Vzz_axis": "at 89° to its shortest bond (to Zn)", "isotope": "27Al", "quadrupole_coupling_size_MHz": 5.75, "highest_NQR_line_MHz": 1.73}}}, "structure": {"cell": {"a": 9.786, "b": 4.345, "c": 8.149, "beta": 117.66}, "sites": [["Hf", "2a", 0, 0, 0], ["Hf", "4i", 0.3352, 0, 0.3325], ["Zn", "4i", 0.3859, 0, 0.7183], ["Al", "4i", 0.0582, 0, 0.388], ["Al", "4i", 0.2784, 0, 0.9405]], "relaxed_in": "r²SCAN", "starting_structure": "a calculated one from the Alexandria database"}, "ground_state": {"method": "r²SCAN", "program": "dft", "energy_above_hull_meV_per_atom": 54, "magnetic_order": "none"}, "notes_on_the_results": {"notes": ["By Löwdin's projections, Al1's p orbital along the axis of Vzz holds 0.85 electrons, and the two across it 0.92 each on average; Al2's p orbital along the axis of Vzz holds 0.85 electrons, and the two across it 0.86 each on average. These counts move charge from anions to cations, so they compare only between sites with like neighbours, and to about 0.03 electron. In our tests an imbalance of under 0.2 electron followed the gradient poorly.", "At Hf1, Hf2 and Zn, a coarser mesh of k-points may change the gradient by up to a quarter, or by 0.04 × 10²¹ V/m² where it is small."]}, "run_times": {"this_property": ["r²SCAN single point with electric field gradients, 2 runs (9 atoms): 17 s (1,344 k-points) and 35 s (3,000 k-points) on 16 vCPUs (AMD EPYC).", "r²SCAN single point (9 atoms, 576 k-points): 17 s on 16 vCPUs (AMD EPYC).", "Together these used 18 vCPU-minutes."]}}